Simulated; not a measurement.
{"formula": "Cu3TiO4", "space_group": "P2/m", "property": "lattice thermal conductivity", "of": {"temperature_K": 300}, "method": {"name": "harmonic phonons by finite displacements in r²SCAN+U", "program": "Our DFT code for the forces and phonopy 4.13 for the interpolation, with our own scripts for the force constants and sums", "known_error": "In our tests of r²SCAN, 11 of 136 crystals with a measured structure had an imaginary mode, and in 7 crystals whose lowest mode was at 20i to 73i cm⁻¹, VASP's lay within 9 cm⁻¹ of it."}, "notes": ["The modes are counted in a larger cell than the crystal's primitive one, and each wave holds several of the crystal's own. So Γ, the zone's boundary and a wave that doubles the cell are here the larger cell's, and no frequency counts as the crystal's value at one of those.", "Wavevectors q are in the reciprocal axes of the conventional cell.", "The remaining notes are on the crystal's structure and ground state.", "r²SCAN binds monovalent Cu in oxides too weakly against divalent Cu and the metal, by about 0.1 eV for each Cu atom in our test against measurement. So it makes Cu₂O unstable against CuO and Cu, though the real one is stable.", "r²SCAN+U can choose the wrong magnetic order, or give one to a crystal that really has none."], "caution": "The crystal's structure or ground state is in some doubt; see the notes after the results.", "structure": {"cell": {"a": 5.469, "b": 2.961, "c": 5.986, "beta": 108.76}, "sites": [["Cu", "1a", 0, 0, 0], ["Cu", "1e", 0.5, 0.5, 0], ["Cu", "1f", 0, 0.5, 0.5], ["Ti", "1g", 0.5, 0, 0.5], ["O", "2m", 0.1144, 0, 0.3295], ["O", "2n", 0.449, 0.5, 0.69]], "relaxed_in": "r²SCAN+U (U = 1.4 eV on Ti)", "starting_structure": "a calculated one from the Alexandria database"}, "values": {"conductivity_W_per_m_K": null}, "ground_state": {"method": "r²SCAN+U", "program": "our DFT code", "energy_above_hull_meV_per_atom": 57, "magnetic_order": "antiferromagnetic"}, "notes_on_the_results": {"notes": ["No conductivity was calculated, since the Boltzmann equation needs every phonon to be real.", "There are imaginary modes at 2 of the 8 wavevectors that were calculated. The lowest calculated mode is 58i cm⁻¹ at q = (1/2, 0, 0). It has 73% of its kinetic energy on Ti, 14% on Cu and 14% on O, and moves the atoms mostly along c. Ti moves furthest. So the crystal would distort at 0 K, unless zero-point motion prevents it. Heat can make such a structure stable, which harmonic phonons can't show.", "The remaining notes are on the crystal's structure and ground state.", "Another structure of this formula, one from the Materials Project in space group Pnnm, lies 21 meV per atom below the crystal.", "In its magnetic order, a distortion shifts atoms by up to 0.04 Å, which is averaged out in the structure that is given.", "The crystal has moments on Cu, which has no U, and in our tests on such compounds the gap in r²SCAN+U was typically a third of HSE06's."]}, "run_times": {"this_property": ["Our DFT code, r²SCAN+U single point, 239 runs (spin-polarised): from 1.9 min (32 atoms, 192 k-points) to 18 min (64 atoms, 96 k-points) on 16 vCPUs, summing to 27 h.", "Our DFT code, PBEsol+U single point, 3 runs (32 atoms, spin-polarised): from 13 s (30 k-points) to 50 s (120 k-points) on 16 vCPUs (AMD EPYC), summing to 81 s.", "Our DFT code, PBEsol+U search for the lowest filling of the orbitals (32 atoms, 8 k-points, spin-polarised, light settings): 96 s on 4 vCPUs (AMD EPYC).", "Our DFT code, PBEsol+U relaxation (32 atoms, 30 k-points, spin-polarised, 7 steps): 31 s on 16 vCPUs (AMD EPYC).", "Our DFT code, PBEsol+U single point with band energies, 3 runs (32 atoms, 120 k-points, spin-polarised): from 44 s (bands at 15 k-points) to 87 s (bands at 113 k-points) on 16 vCPUs (AMD EPYC), summing to 3.0 min.", "Our DFT code, PBEsol+U DFPT permittivity and Born charges with their ground state (32 atoms, 48 k-points, 96-point k-mesh for the field's response in a reduced basis, spin-polarised): 10 min on 32 vCPUs (AMD EPYC).", "phonopy, phonon spectrum and thermal properties from given force constants (16 atoms): 8 s on 4 vCPUs (AMD EPYC).", "phonopy, phonon density of states from given force constants (16 atoms): 4 s on 4 vCPUs (AMD EPYC).", "Together these used 435 vCPU-hours."]}}